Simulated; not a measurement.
{"title": "On amorphous HfO₂ with 6.7 F per nm², one Hf atom takes 4 CH₃ in exchange for the surface's halide", "sort": "ligand exchange", "process": "A model of a step in thermal atomic layer etching. Materials and reagents are varied systematically, so this pair needn't be a known or workable etch.", "surface": "amorphous HfO₂ with 6.7 F per nm². The reacting atom is one of the top Hf atoms, chosen for its bonds to F. As prepared it has 5 F and 1 O as neighbours, of which 1 F is terminal. But the starting surface here is a rebuilt form that a search found, 0.21 eV below the prepared one in r²SCAN+rVV10, in which the Hf atom has 5 F and 1 O as neighbours. An O and an F beside that atom have traded sites.", "notation": "Each energy is that of its equation's right side less the left, so it's negative where energy is released. What isn't in square brackets is a gas.", "series": [{"series": "On fluorides and fluorinated surfaces, a metal atom takes 4 CH₃ in exchange for the surface's halide", "what_changes": "the surface", "here": "amorphous HfO₂ with 6.7 F per nm²"}, {"series": "On surfaces of HfO₂ that end in a halide, a metal atom takes 4 CH₃ in exchange for the surface's halide", "what_changes": "the face or the site", "here": "amorphous HfO₂ with 6.7 F per nm²"}, {"series": "On amorphous HfO₂ with 6.7 F per nm², one Hf atom takes 4 of an anionic ligand in exchange for the surface's halide", "what_changes": "the ligand", "here": "CH₃"}, {"series": "On amorphous HfO₂ with 6.7 F per nm², one Hf atom takes one CH₃ after another", "what_changes": "their number", "here": 4}, {"series": "On fluorides and fluorinated surfaces, a metal atom takes as many CH₃ as its valence", "what_changes": "the surface", "here": "amorphous HfO₂ with 6.7 F per nm²"}], "method": {"slab": "The slab was cut from a glass that the learned potential PET-MAD-S 1.6 quenched from the melt, and that r²SCAN+rVV10 relaxed to zero stress. Its lower part is held, and carries three split water molecules. That potential placed the water, and annealed the slab, and r²SCAN+rVV10 then chose among several forms. The top's F atoms took the places of the hydroxyls from four split water molecules. For this record DFT relaxed all but the 49 held atoms of the slab's 97 (Hf₂₈H₆O₅₅F₈), in a periodic cell of 11.05 by 10.82 Å at 92° (1.19 nm²) that is 32.5 Å high.", "dft": "Plane-wave PAW DFT in our DFT code, with a cutoff of 570 eV (around which the plane waves fade out), the Γ point alone, Gaussian smearing of 0.02 eV and a dipole correction. Each gas is one molecule in a box, at the same cutoff. Structures were converged on r²SCAN+rVV10's own forces, to 0.03 eV/Å unless a doubt says otherwise, by our optimiser, in which a learned potential only chooses the next point. Each energy is then a single point with a search for lower electronic states, magnetic ones included. The values in HSE06-D3(BJ), rev-vdW-DF2, RPBE and ωB97M-V are such single points on r²SCAN+rVV10's structures, and not those methods' own minima or saddles. RPBE has no dispersion term, so can put a state that dispersion binds, as it does a large adsorbed molecule, far too high.", "search": "Each changed surface was searched with the potential PET-MAD-S 1.6, learned from r²SCAN without spin, with D3(BJ) added, in 432 to 528 relaxations from random starts, short hot dynamics, ligands placed anew and hops of anions. Only forms in which every ligand is whole and bonded to the reacting atom, and no other metal atom has moved by over 1.6 Å, were counted. Those counts include a deeper search, from new starts and with more moves of anions, for the surface with 3 CH₃ on its Hf atom and 3 F fewer, the surface with 4 CH₃ on its Hf atom and 4 F fewer and the surface without its Hf atom and 4 F. The vacancy was also searched without the limit on moves, which gained 0.1 eV at most. More starts were then made from these states' forms and their relatives' (with other ligands, or more or fewer, on this slab or a like one), and most were first relaxed and ranked with a second learned potential. Such a start led DFT to the given form of [the starting surface] and [the surface with 4 CH₃ on its Hf atom and 4 F fewer]. This record's counts and times leave out that ranking, and the starts that weren't kept. Molecules' shapes and spins were searched with the learned potential OrbMol-v2. DFT relaxed the lowest one or few of each, and its own lowest is given. A lower form may exist."}, "known_errors": ["This sort missed our check against the temperatures at which chlorosilanes and TiCl₄ begin to etch fluoride powders, which tests only an order. Over 17 cases, the energy of an atom's whole removal from one flat face in r²SCAN+rVV10 put 28 of 38 like pairs (74%) in the measured order, where the mark was 75% and chance gives 50%. Those cases rest on seven slabs, and no other ligand or sort of surface was tested.", "A search with twice the effort and another seed led DFT to a form of one of the changed surfaces over 0.1 eV lower in 11 of 46 repeated cases (by up to 1.33 eV). Those repeats were made without any deeper search. On halides, slabs with 1.5 to 2.1 times the atoms changed 12 cases' energies by 0.076 eV on average (2.1% of their mean size), and by at most 0.22. VASP, on the same structures and where it found the same total moments, changed 26 cases' energies by 0.035 eV on average (1.3% of their mean size), and by at most 0.18. A finer k-mesh changed 24 cases' energies by 0.007 eV on average (0.2% of their mean size), and by at most 0.08.", "With two or more ligands on the atom, one search alone can miss a far lower form. ", "Molecules and crystals passed our check of the changes between like cases, against measured or tabulated enthalpies, which include the vibrations that these energies lack. r²SCAN+rVV10's mean errors, with their shares of the enthalpies' mean size, were 0.17 eV (5%) for 19 sublimations of halides, 0.10 eV (9%) for 13 gaseous dimers and adducts, 0.31 eV (33%) for 9 gas reactions that each exchange two to four F for Cl (half of it from InF₃ alone) and 0.33 eV (35%) for 4 reactions that form gaseous acetylacetonates. In the first two groups its values mostly lie above the enthalpies. On r²SCAN+rVV10's structures the four shares were 4, 8, 50 and 52% in HSE06-D3(BJ); 11, 10, 39 and 46% in rev-vdW-DF2; 43, 42, 41 and 53% in RPBE; 4, 5, 35 and 24% in ωB97M-V.", "Energies are electronic ones, extrapolated to no smearing, with no zero-point, thermal or entropy terms and no spin–orbit coupling. They hold for this slab and coverage, and the slab's size wasn't varied for this case.", "These are differences between minima. No barrier was calculated, nor any decomposition of the ligands, and each gas is the one written molecule, though some would condense or form larger ones."], "doubts": ["This is one patch of 1.2 nm² of one glass, whose sites differ from each other and from other patches'."], "values": [{"quantity": "energy to take up the last ligand from its acid", "definition": "[the surface with 3 CH₃ on its Hf atom and 3 F fewer] + CH₄ → [the surface with 4 CH₃ on its Hf atom and 4 F fewer] + HF", "eV": {"r²SCAN+rVV10": 3.02, "HSE06-D3(BJ)": 2.75, "rev-vdW-DF2": 2.91, "RPBE": 2.65, "ωB97M-V": 2.95}, "agreement": "The 4 methods with dispersion agree on the sign, and span 0.27 eV, or 9% of r²SCAN+rVV10's value. RPBE, without dispersion, has the same sign as r²SCAN+rVV10."}, {"quantity": "energy for the atom to leave with its ligands", "definition": "[the surface with 4 CH₃ on its Hf atom and 4 F fewer] → [the surface without its Hf atom and 4 F] + Hf(CH₃)₄", "eV": {"r²SCAN+rVV10": 3.27, "HSE06-D3(BJ)": 3.23, "rev-vdW-DF2": 2.54, "RPBE": 0.38, "ωB97M-V": 3.46}, "agreement": "The 4 methods with dispersion agree on the sign, and span 0.92 eV, or 28% of r²SCAN+rVV10's value. RPBE, without dispersion, has the same sign as r²SCAN+rVV10."}, {"quantity": "energy for the atom to leave as its plain halide", "definition": "[the starting surface] → [the surface without its Hf atom and 4 F] + HfF₄", "eV": {"r²SCAN+rVV10": 4.53, "HSE06-D3(BJ)": 4.27, "rev-vdW-DF2": 3.63, "RPBE": 1.97, "ωB97M-V": 4.66}, "agreement": "The 4 methods with dispersion agree on the sign, and span 1.03 eV, or 23% of r²SCAN+rVV10's value. RPBE, without dispersion, has the same sign as r²SCAN+rVV10."}, {"quantity": "energy of the whole removal from this site", "definition": "[the starting surface] + 4 CH₄ → [the surface without its Hf atom and 4 F] + Hf(CH₃)₄ + 4 HF", "eV": {"r²SCAN+rVV10": 14.38, "HSE06-D3(BJ)": 13.61, "rev-vdW-DF2": 13.25, "RPBE": 11.53, "ωB97M-V": 14.24}, "agreement": "The 4 methods with dispersion agree on the sign, and span 1.13 eV, or 8% of r²SCAN+rVV10's value. RPBE, without dispersion, has the same sign as r²SCAN+rVV10."}, {"quantity": "energy to take up the last ligand from another reagent", "definition": "[the surface with 3 CH₃ on its Hf atom and 3 F fewer] + Al(CH₃)₃ → [the surface with 4 CH₃ on its Hf atom and 4 F fewer] + AlF(CH₃)₂", "eV": {"r²SCAN+rVV10": 0.85, "HSE06-D3(BJ)": 0.71, "rev-vdW-DF2": 0.81, "RPBE": 0.59, "ωB97M-V": 0.84}, "agreement": "The 4 methods with dispersion agree on the sign, and span 0.14 eV, or 16% of r²SCAN+rVV10's value. RPBE, without dispersion, has the same sign as r²SCAN+rVV10."}, {"quantity": "energy of the whole removal from this site by that reagent", "definition": "[the starting surface] + 4 Al(CH₃)₃ → [the surface without its Hf atom and 4 F] + Hf(CH₃)₄ + 4 AlF(CH₃)₂", "eV": {"r²SCAN+rVV10": 5.7, "HSE06-D3(BJ)": 5.46, "rev-vdW-DF2": 4.84, "RPBE": 3.29, "ωB97M-V": 5.78}, "agreement": "The 4 methods with dispersion agree on the sign, and span 0.94 eV, or 16% of r²SCAN+rVV10's value. RPBE, without dispersion, has the same sign as r²SCAN+rVV10."}], "notes": ["In the search for the surface with 3 CH₃ on its Hf atom and 3 F fewer, the learned potential met a form 0.74 eV below its own lowest, in which a ligand broke up or bonded to another atom than a metal's, and which DFT didn't calculate. That potential is unreliable where electrons pass to such a metal: it put a hydride on ZrF₄ 2.2 eV lower with its H moved to an F, which in r²SCAN+rVV10 is 2.7 eV higher.", "With 3 CH₃, a form with a ligand on a neighbouring atom may lie lower.", "With 3 CH₃, 1 of the surface's own O has changed site. That state's energy includes this, on which the methods can differ much.", "In the search for the surface with 4 CH₃ on its Hf atom and 4 F fewer, DFT met a form 0.18 eV lower in which a ligand was no longer bonded to the reacting atom. That form was passed over, so the state may be metastable.", "Around the vacancy, 1 of the surface's own O has changed site. That state's energy includes this, on which the methods can differ much."], "states": {"about": "All of these are r²SCAN+rVV10's, unless a key names another method. An atom's number is its place in the cell, and a bonded neighbour is any atom within about 1.3 times the sum of the covalent radii. A slab's gap and edges are those of the whole thin slab at its k-points, surface states and underside included, so they aren't the material's own. Where a molecule has no bound empty level, its LUMO is a state of its box. The dipole is the whole cell's, and is positive where its positive end is on top. Numbers differ from state to state. Positions are those of the reacting atom, its ligands and their bonded neighbours, or of the atoms around a vacancy, with the vacuum along +z.", "each": [{"state": "the starting surface", "formula": "Hf₂₈H₆O₅₅F₈", "other_starts_relaxed_by_dft_lie_higher_by_eV": [0.21], "bonded_neighbours_Å": {"Hf55": "F97 1.88, F72 2.07, F94 2.12, F96 2.16, F95 2.20, O81 1.94"}, "bonds_that_tie_it_to_the_surface_Å": {"Hf55": [1.94, 2.07, 2.12, 2.16, 2.2]}, "bader_charges_e": {"Hf55": 2.83}, "gap_eV": {"r²SCAN+rVV10": 4.42, "HSE06-D3(BJ)": 5.53}, "band_edges_from_the_vacuum_eV": {"r²SCAN+rVV10": {"highest_filled": -7.47, "lowest_empty": -3.05}, "HSE06-D3(BJ)": {"highest_filled": -8.19, "lowest_empty": -2.66}}, "dipole_e_Å": -0.63, "positions_Å": "Hf55 4.42 5.08 17.03; F72 5.22 3.18 17.17; O81 6.02 6.02 16.47; F94 3.00 6.65 17.15; F95 2.74 3.65 16.98; F96 3.51 5.46 15.11; F97 4.49 5.29 18.90"}, {"state": "the surface with 3 CH₃ on its Hf atom and 3 F fewer", "formula": "Hf₂₈C₃H₁₅O₅₅F₅", "other_starts_relaxed_by_dft_lie_higher_by_eV": [0.01, 0.01, 0.16], "bonded_neighbours_Å": {"Hf55": "O79 1.98, F94 2.08, F92 2.24, C95 2.20, C99 2.38, C103 2.44, H105 2.33, H101 2.34"}, "bonds_that_tie_it_to_the_surface_Å": {"Hf55": [1.98, 2.08, 2.24]}, "ligands'_bonds_to_metal_atoms_Å": ["CH₃: C95–Hf55 2.20", "CH₃: C99–Hf55 2.38, C99–Hf70 2.42", "CH₃: C103–Hf55 2.44, C103–Hf70 2.39"], "rise_from_its_starting_place_Å": -0.29, "bader_charges_e": {"Hf55": 2.48, "C95": -0.47, "C99": -0.61, "C103": -0.57, "sum over the ligands": -1.64}, "gap_eV": {"r²SCAN+rVV10": 4.3, "HSE06-D3(BJ)": 5.26}, "dipole_e_Å": -0.03}, {"state": "the surface with 4 CH₃ on its Hf atom and 4 F fewer", "formula": "Hf₂₈C₄H₁₈O₅₅F₄", "other_starts_relaxed_by_dft_lie_higher_by_eV": [0.34, 0.37, 0.37], "bonded_neighbours_Å": {"Hf55": "O80 1.92, F93 2.13, C106 2.24, C102 2.37, C94 2.65, C98 2.76"}, "bonds_that_tie_it_to_the_surface_Å": {"Hf55": [1.92, 2.13]}, "ligands'_bonds_to_metal_atoms_Å": ["CH₃: C94–Hf55 2.65, C94–Hf83 2.33", "CH₃: C98–Hf55 2.76, C98–Hf78 2.36", "CH₃: C102–Hf55 2.37, C102–Hf73 2.40", "CH₃: C106–Hf55 2.24"], "rise_from_its_starting_place_Å": -0.01, "bader_charges_e": {"Hf55": 2.5, "C94": -0.62, "C98": -0.58, "C102": -0.7, "C106": -0.47, "sum over the ligands": -2.36}, "gap_eV": {"r²SCAN+rVV10": 4.36, "HSE06-D3(BJ)": 5.42}, "band_edges_from_the_vacuum_eV": {"r²SCAN+rVV10": {"highest_filled": -6.6, "lowest_empty": -2.23}, "HSE06-D3(BJ)": {"highest_filled": -7.27, "lowest_empty": -1.85}}, "dipole_e_Å": -0.05, "positions_Å": "Hf55 4.45 4.99 17.03; Hf73 4.78 1.51 15.92; Hf78 1.86 3.20 15.14; O80 6.04 5.89 16.43; Hf83 1.90 6.93 15.42; F93 3.54 5.58 15.19; C94 2.52 6.70 17.65; H95 2.59 5.97 18.46; H96 1.42 6.88 17.67; H97 2.96 7.62 18.04; C98 2.38 3.20 17.44; H99 2.59 2.16 17.72; H100 2.75 3.78 18.30; H101 1.29 3.31 17.58; C102 5.41 2.94 17.75; H103 5.60 3.53 18.65; H104 6.41 2.60 17.47; H105 4.87 2.09 18.21; C106 4.86 5.72 19.10; H107 4.76 6.81 19.15; H108 5.90 5.49 19.36; H109 4.23 5.30 19.89"}, {"state": "CH₄", "formula": "CH₄", "bonded_neighbours_Å": {"H1": "C2 1.09"}, "bader_charges_e": {"H1": -0.01, "C2": 0.02}}, {"state": "HF", "formula": "HF", "bonded_neighbours_Å": {"H1": "F2 0.92"}, "bader_charges_e": {"H1": 0.72, "F2": -0.72}}, {"state": "the surface without its Hf atom and 4 F", "formula": "Hf₂₇H₆O₅₅F₄", "other_starts_relaxed_by_dft_lie_higher_by_eV": [0.21, 0.35, 0.42], "bonded_neighbours_Å": {"F92": "Hf82 1.91", "Hf82": "F92 1.91, O81 1.96, O67 1.99, O76 2.11, O54 2.18", "Hf77": "O23 2.00, O51 2.01, O73 2.07, O76 2.15, O53 2.24, O64 2.26", "Hf72": "O23 1.98, O57 1.99, O51 2.07, O65 2.08, F80 2.23, F75 2.34", "Hf70": "F69 1.89, O55 2.01, O78 2.05, O60 2.07, O66 2.11", "Hf24": "O44 2.00, O64 2.01, O25 2.02, O51 2.08, O10 2.11, O79 2.23", "O79": "Hf48 1.99, Hf38 2.20, Hf24 2.23", "Hf38": "O34 1.99, O29 2.05, O10 2.09, O55 2.13, O79 2.20, O83 2.29, O44 2.34"}, "gap_eV": {"r²SCAN+rVV10": 4.35, "HSE06-D3(BJ)": 5.45}, "dipole_e_Å": -0.44, "positions_Å": "Hf24 4.00 3.95 12.77; Hf38 6.21 5.76 11.69; Hf70 7.59 6.55 15.21; Hf72 4.60 1.57 15.97; Hf77 2.01 3.12 15.26; O79 4.14 6.14 12.36; Hf82 1.89 7.03 15.51; F92 3.17 6.84 16.91"}, {"state": "Hf(CH₃)₄", "formula": "HfC₄H₁₂", "bonded_neighbours_Å": {"Hf1": "C10 2.19, C6 2.19, C14 2.19, C2 2.19"}, "bader_charges_e": {"Hf1": 2.28, "C2": -0.54, "C6": -0.54, "C10": -0.54, "C14": -0.54}, "homo_lumo_gap_eV": {"r²SCAN+rVV10": 5.08, "HSE06-D3(BJ)": 6.06}, "positions_Å": "Hf1 8.28 8.61 8.86; C2 7.05 6.81 9.03; H3 7.47 6.09 9.75; H4 6.03 7.04 9.38; H5 6.95 6.29 8.08; C6 7.37 9.99 7.41; H7 7.28 9.53 6.42; H8 6.37 10.30 7.72; H9 7.97 10.90 7.30; C10 8.41 9.60 10.82; H11 7.42 9.87 11.20; H12 8.87 8.95 11.57; H13 9.00 10.52 10.77; C14 10.29 8.07 8.19; H15 10.29 7.67 7.17; H16 10.97 8.93 8.20; H17 10.75 7.30 8.83"}, {"state": "HfF₄", "formula": "HfF₄", "bonded_neighbours_Å": {"Hf1": "F5 1.89, F2 1.89, F4 1.89, F3 1.89"}, "bader_charges_e": {"Hf1": 2.78, "F5": -0.69}}, {"state": "Al(CH₃)₃", "formula": "AlC₃H₉", "bonded_neighbours_Å": {"Al1": "C2 1.95, C10 1.95, C6 1.95"}, "bader_charges_e": {"Al1": 2.35, "C10": -0.75}}, {"state": "AlF(CH₃)₂", "formula": "AlC₂H₆F", "bonded_neighbours_Å": {"Al1": "F2 1.66, C3 1.94, C7 1.94"}, "bader_charges_e": {"Al1": 2.41, "F2": -0.89, "C7": -0.77}}]}, "run_times": ["r²SCAN+rVV10 relaxation in our DFT code, with the learned potential PET-MAD choosing the steps, 21 runs (92 to 109 atoms): 44 to 187 s each on 16 vCPUs (AMD EPYC, AMD EPYC 9755, Intel Xeon).", "r²SCAN+rVV10 single point in our DFT code, with a search for lower electronic states, 21 runs (92 to 109 atoms): 86 to 275 s each on 16 vCPUs (AMD EPYC, AMD EPYC 9755, Intel Xeon).", "search for low forms with the learned potential PET-MAD and D3(BJ), 10 runs (92 to 109 atoms): 970 to 3,733 s each on 16 vCPUs (AMD EPYC, Intel Xeon).", "search for low forms with the learned potential PET-MAD and D3(BJ), 2 runs (92 to 97 atoms): 1,340 to 1,864 s each on 32 vCPUs (AMD EPYC, Intel Xeon).", "rev-vdW-DF2 single point in our DFT code, with a search for lower electronic states, 5 runs (92 to 109 atoms): 72 to 135 s each on 16 vCPUs (AMD EPYC, AMD EPYC 9755, Intel Xeon 6975P-C).", "RPBE single point in our DFT code, with a search for lower electronic states, 5 runs (92 to 109 atoms): 41 to 113 s each on 16 vCPUs (AMD EPYC, AMD EPYC 9755, Intel Xeon 6975P-C).", "HSE06-D3(BJ) single point in our DFT code, with a search for lower electronic states, 2 runs (97 to 109 atoms): 20 to 21 s each on one H100.", "ωB97M-V single point in our DFT code, with a search for lower electronic states, 2 runs (97 to 109 atoms): 52 to 67 s each on one H100.", "HSE06-D3(BJ) single point in our DFT code, with a search for lower electronic states, 2 runs (92 to 106 atoms): 20 s each on one H200.", "ωB97M-V single point in our DFT code, with a search for lower electronic states, 2 runs (92 to 106 atoms): 46 to 61 s each on one H200.", "search for a molecule's low forms with the learned potential OrbMol-v2, 6 runs (2 to 17 atoms): 12 to 46 s each on 8 vCPUs (AMD EPYC, Intel Xeon).", "r²SCAN+rVV10 relaxation of a molecule in our DFT code, with the learned potential OrbMol-v2 choosing the steps, 6 runs (2 to 17 atoms): 12 to 28 s each on 16 vCPUs (AMD EPYC).", "r²SCAN+rVV10 single point of a molecule in our DFT code, with a search for lower electronic states, 6 runs (2 to 17 atoms): 32 to 92 s each on 8 vCPUs (AMD EPYC).", "rev-vdW-DF2 single point of a molecule in our DFT code, with a search for lower electronic states, 6 runs (2 to 17 atoms): 18 to 53 s each on 8 vCPUs (AMD EPYC).", "RPBE single point of a molecule in our DFT code, with a search for lower electronic states, 6 runs (2 to 17 atoms): 9 to 34 s each on 8 vCPUs (AMD EPYC).", "HSE06-D3(BJ) single point of a molecule in our DFT code, with a search for lower electronic states, 4 runs (2 to 13 atoms): 19 to 41 s each on 8 vCPUs (AMD EPYC).", "ωB97M-V single point of a molecule in our DFT code, with a search for lower electronic states, 2 runs (2 to 5 atoms): 66 to 72 s each on 8 vCPUs (AMD EPYC).", "HSE06-D3(BJ) single point of a molecule in our DFT code, with a search for lower electronic states (17 atoms): 12 s on one H100.", "ωB97M-V single point of a molecule in our DFT code, with a search for lower electronic states, 3 runs (10 to 17 atoms): 19 to 21 s each on one H200.", "HSE06-D3(BJ) single point of a molecule in our DFT code, with a search for lower electronic states (5 atoms): 11 s on one H200.", "ωB97M-V single point of a molecule in our DFT code, with a search for lower electronic states (5 atoms): 17 s on one H100.", "HSE06-D3(BJ) single point in our DFT code, with a search for lower electronic states (92 atoms): 822 s on 16 vCPUs (AMD EPYC 9755).", "ωB97M-V single point in our DFT code, with a search for lower electronic states (92 atoms): 2,588 s on 16 vCPUs (AMD EPYC).", "a run of our DFT code that needed more memory, 2 runs (10 to 13 atoms): 31 to 49 s each on 8 vCPUs (AMD EPYC)."]}